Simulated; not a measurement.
{"formula": "ZnO2", "space_group": "Pa-3", "property": "spin–orbit splittings at the band edges", "method": {"name": "r²SCAN with spin–orbit coupling", "program": "dft", "known_error": "In our tests on 11 semiconductors with no atom heavier than tellurium, r²SCAN's split-off energies were typically 5% under the measured ones (in Carrier and Wei, arXiv:cond-mat/0403409), while its gaps are usually too narrow, and its spin splittings have had only one test against measurement (Sakano et al., arXiv:1205.3005)."}, "notes": ["The bands, and so the gap, were made self-consistent with spin–orbit coupling, with no atom moved.", "The crystal has an inversion, which with time reversal keeps every level twofold, so no band's spins are split.", "Coordinates of k are in the reciprocal axes of the conventional cell.", "The remaining notes are on the crystal's structure and ground state.", "The gap in r²SCAN is typically 20 to 30% too narrow, by our tests."], "caution": "The crystal's structure or ground state is in some doubt; see the notes after the results.", "values": {"r²SCAN_gap_without_the_coupling_eV": 2.88, "r²SCAN_gap_with_the_coupling_eV": 2.88, "valence_top_at": "Γ", "conduction_bottom_at": "near k = (0.19, 0.19, 0.19)", "valence_spin_splitting_meV": 0, "valence_spin_splitting_coefficient_α_eV_Å": 0, "conduction_spin_splitting_meV": 0, "conduction_spin_splitting_coefficient_α_eV_Å": 0}, "measured": ["Measured on ZnO2 (Pa-3): band gap 4.5 eV (nanostructure, optical measurement).", "Measured on ZnO2 (Pa-3): band gap 4.6 eV (nanostructure, optical absorption)."], "structure": {"cell": {"a": 4.873}, "sites": [["Zn", "4a", 0, 0, 0], ["O", "8c", 0.4122, 0.4122, 0.4122]], "relaxed_in": "r²SCAN", "starting_structure": "a calculated one from the Materials Project"}, "ground_state": {"method": "r²SCAN", "program": "dft", "energy_above_hull_meV_per_atom": 213, "magnetic_order": "none"}, "notes_on_the_results": {"notes": ["Without the coupling, neither edge is a threefold level that lies clear of the other bands, so no split-off energy is given.", "The remaining notes are on the crystal's structure and ground state.", "Learned potentials relaxed some other structures of this formula and put them higher, and DFT didn't calculate them, so one may still be lower."]}, "run_times": {"this_property": ["r²SCAN+SOC single point with band energies (12 atoms, 5×5×5 k-mesh, with a search for the band edges): 48 s on 16 vCPUs (Intel Xeon)."]}}